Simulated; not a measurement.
{"formula": "C17H17NO4Zn", "space_group": "C2", "property": "point defect", "of": {"defect": "Cl on O's site", "site": ["O", "4c", 0.2103, 0.6599, 0.8086]}, "method": {"name": "r²SCAN+rVV10 supercell at one k-point, searched from several starting structures in PBEsol, corrected for its size, and set against HSE06's band edges", "program": "VASP 6.6.1, with our DFT code for the band edges and the permittivity, and pydefect 0.10.1 for the correction"}, "notes": ["Charges from +1 to −1 were calculated, in a supercell of 160 atoms whose images lie 9.7 Å apart. There, at one mean-value k-point, away from Γ, VASP relaxed twelve defect structures with PBEsol, and then, with r²SCAN+rVV10, the best at each charge that the defect held. A relaxation stops, often at its first step in the second functional, once it is predicted to gain under 4 meV more in the first or 8 meV in the second, and that gain is counted. One that runs out of steps may have up to 50 meV left. The size correction (after Kumagai and Oba) uses a static permittivity of 3.2 to 3.5 by axis. Of three sites it is on the one that is lowest at a charge of +1, by 0.05 and 0.14 eV in PBEsol. Its other charges were started only there, and on another site its levels may differ. Of the four sites that O has, only three were calculated.", "Only the nearest neighbours are listed, so longer bonds may be left out.", "The remaining notes are on the crystal's structure and ground state.", "The gap in r²SCAN+rVV10 is typically 20 to 30% too narrow, by our tests."], "caution": "Some of these results are doubtful; see the notes after them.", "values": {"stable_charges": null, "transition_levels": null, "formation_energy_with_fermi_level_at_valence_band_top_eV": null, "formation_energy_with_fermi_level_in_mid_gap_eV": null}, "structure": {"cell": {"a": 32.761, "b": 6.404, "c": 7.316, "beta": 90.54}, "sites": [["N", "4c", 0.1713, -0.0063, 0.1531], ["H", "4c", -0.0089, 0.7253, 0.2815], ["H", "4c", 0.0201, 0.0431, 0.1388], ["H", "4c", 0.0181, 0.3895, 0.7997], ["H", "4c", 0.0361, 0.064, 0.634], ["H", "4c", 0.038, 0.46, 0.4181], ["H", "4c", 0.072, 0.5922, 0.9595], ["H", "4c", 0.0937, 0.0997, 0.1354], ["H", "4c", 0.1065, 0.9314, 0.6452], ["H", "4c", 0.1123, 0.515, 0.4131], ["H", "4c", 0.1435, 0.4611, 0.9633], ["H", "4c", 0.1456, 0.813, 0.9369], ["H", "4c", 0.1568, 0.1338, 0.1605], ["H", "4c", 0.1623, 0.9002, 0.422], ["H", "4c", 0.17, 0.6964, 0.2669], ["H", "4c", 0.1818, 0.0299, 0.695], ["H", "4c", 0.1941, 0.2114, 0.8677], ["H", "4c", 0.2026, 0.5557, 0.514], ["Zn", "4c", 0.2328, 0.0557, 0.2352], ["C", "4c", 0.0239, 0.7485, 0.279], ["C", "4c", 0.0401, 0.927, 0.1997], ["C", "4c", 0.0494, 0.3346, 0.7994], ["C", "4c", 0.0501, 0.6005, 0.3557], ["C", "4c", 0.0593, 0.1509, 0.7083], ["C", "4c", 0.0821, 0.9585, 0.198], ["C", "4c", 0.0796, 0.4479, 0.8897], ["C", "4c", 0.0921, 0.6313, 0.3529], ["C", "4c", 0.0992, 0.0775, 0.7128], ["C", "4c", 0.1085, 0.8112, 0.2742], ["C", "4c", 0.1196, 0.3744, 0.8926], ["C", "4c", 0.1297, 0.187, 0.8067], ["C", "4c", 0.1541, 0.8453, 0.2847], ["C", "4c", 0.1716, 0.0945, 0.8252], ["C", "4c", 0.1718, 0.9145, 0.9654], ["C", "4c", 0.2106, 0.7873, 0.9394], ["C", "4c", 0.2212, 0.4267, 0.4618], ["O", "4c", 0.207, 0.3258, 0.3283], ["O", "4c", 0.2103, 0.6599, 0.8086], ["O", "4c", 0.2409, 0.8207, 0.0415], ["O", "4c", 0.2451, 0.8898, 0.4597]], "relaxed_in": "r²SCAN+rVV10", "starting_structure": "a measured one from the Crystallography Open Database"}, "ground_state": {"method": "r²SCAN+rVV10", "program": "our DFT code", "energy_above_hull_meV_per_atom": 150, "magnetic_order": "none"}, "notes_on_the_results": {"notes": ["The band edges are HSE06's, by our DFT code, 5.1 eV apart. Aligned by the mean electrostatic potential, HSE06's valence-band top lies 0.84 eV below r²SCAN+rVV10's, and its conduction-band bottom 0.41 eV above r²SCAN+rVV10's, whose gap is 3.90 eV with the supercell's settings. Unless it is said below, a deep level stays put while those edges move, so its depth changes by that edge's shift.", "The defect's levels aren't settled, since at a charge of 0 a run didn't finish or didn't settle, and at a charge of −1 the whole cell rearranged. Started from the same rearrangement, the perfect supercell gains nothing that matters in PBEsol, so the rearrangement is the defect's own, and reaches too far for this cell.", "The study goes on without counting those runs of the defect, so none of the numbers below is settled. As the Fermi level rises through the gap, the defect's charge goes from +1 to 0, then −1. (+1/0) lies 2.92 eV above the valence-band top and 2.22 eV below the conduction-band bottom. (0/−1) lies 3.08 eV above the valence-band top and 2.06 eV below the conduction-band bottom. A missing state could only deepen the donor level.", "At a charge of +1, it has 1 C at 1.75 Å, where O had 1 C at 1.26 Å, and lies 0.8 Å off the site, and one H atom has moved 1.2 Å off its site. At a charge of 0, with one unpaired electron and 80% of the atoms' spin on one C and one O, it has 1 C at 1.87 Å, where O had 1 C at 1.26 Å, and lies 0.9 Å off the site, and one H atom has moved 1.2 Å away from the defect's site. At a charge of −1, it has 9 H at 2.56 to 3.01 Å, 1 Zn at 2.63 Å, 2 C at 2.79 to 3.08 Å and 1 O at 3.07 Å, where O had 2 C at 1.26 to 2.97 Å, 1 Zn at 2.01 Å, 5 H at 2.27 to 2.95 Å and 1 O at 3.00 Å (of which 1 C is now 3.22 Å away), and lies 1.8 Å off the site, and one H atom has moved 1.4 Å away from the defect's site.", "Formation energy, not settled: 3.12 eV with the Fermi level in mid-gap (0.55 eV at the valence-band top and 1.41 eV at the conduction-band bottom), with chemical potentials, counted from the elements at 0 K, of −2.39 eV for Cl and −2.56 eV for O, in equilibrium with elemental C, solid CH₄ from the Materials Project, solid H₂O from the Materials Project, solid NH₃·H₂O and solid NH₄Cl from the Materials Project. By these energies the crystal can't form from H₂, N₂ and O₂ at 1000 K and 1 bar (−0.71 eV for H, −1.03 eV for N and −1.10 eV for O), so, of the growths that its competing phases allow, the one that needs the least of those gases is taken, whether or not it is the best. These energies put the crystal 150 meV per atom above its competing phases of other formulas, so it is taken as level with them, which narrows the chemical potentials' range or fixes them.", "At a charge of 0 the defect can capture a hole from the valence-band top, which frees 2.92 eV. Its luminescence isn't settled, since its levels aren't, so these numbers are only for information. The atoms then move, by 5.9 amu^½ Å in mass-weighted distance, and give 1.52 eV to phonons, so the emission peaks at 1.41 eV. Of that relaxation, 0.14 eV is the correction for the cell's size, mostly for the ions' polarisation beyond it. The motion and its forces are only those within the cell. By the forces that set off that motion, the phonons' mean energy is 88 meV, and so the Huang–Rhys factor is 17. That makes the band 0.86 eV wide at half its height in the cold, and 0.89 eV at 300 K. The two states' parabolas cross 0.33 eV up, which is the classical barrier to capture without light. Any error in HSE06's gap passes into these energies.", "At a charge of 0 and −1 at least one starting structure didn't settle, or rearranged the whole cell, and is left out.", "These further numbers aren't settled. Another state at a charge of −1 isn't counted, since the whole cell rearranged. If it is counted, then by r²SCAN+rVV10's own states, at +1, 0 and −1, (+1/−1) lies 2.26 eV below the conduction-band bottom.", "The remaining notes are on the crystal's structure and ground state.", "Its volume ends 6% smaller than in the measured structure from which it began. The calculation leaves out thermal and zero-point expansion."], "on_the_method": {"known_error": "Twenty donors' levels were 0.15 eV from measured ones on average, but the seven deeper than 0.1 eV were 0.4 off and the worst 1.4; formation energies were 0.5 eV off for Schottky and Frenkel pairs, nearly all in halides, and a like calculation of neutral oxygen vacancies was 0.8 eV off."}}, "run_times": {"this_property": ["Our DFT code, r²SCAN single point, 2 runs (80 atoms): 13 s (20 k-points) and 25 s (60 k-points) on 16 vCPUs (AMD EPYC).", "Our DFT code, r²SCAN single point with band energies, 3 runs (80 atoms): from 18 s (20 k-points, bands at 10 k-points) to 29 s (20 k-points, bands at 37 k-points) on 16 vCPUs, summing to 71 s.", "Our DFT code, HSE06 single point with band energies (80 atoms, 9 k-points, bands at 2 k-points): 5.7 min on 16 vCPUs (Intel Xeon).", "Our DFT code, r²SCAN DFPT Γ-point phonons, permittivity and Born charges with their ground state (80 atoms, 20 k-points, further k-points of its own for the field's response): 20 min on 16 vCPUs (Intel Xeon).", "pydefect, finite-size charge corrections, 16 runs: 2 to 4 s each on 4 vCPUs (AMD EPYC), summing to 39 s.", "Its runs, timed or not, include those on the perfect crystal, and any on an element, but not those behind its hull of competing phases."]}}